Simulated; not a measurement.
{"formula": "MgHgZn2Se4", "space_group": "I-42m", "property": "orbital make-up of the electronic states", "method": {"name": "r²SCAN+rVV10, with Löwdin's projections of the states", "program": "our DFT code", "known_error": "In our tests on 61 crystals, our DFT code and VASP agreed within 0.05 eV on a centre and 1 point on a share nine times in ten, but another choice of orbitals often changes a share by 10 to 60% of itself, and typically moves a centre by 0.1 eV, or by 0.3 for an early metal's d and 0.7 for a metal's p."}, "notes": ["Our DFT code projects the states on free atoms' orbitals, made orthogonal by Löwdin's method, and our own script averages over energy, so counts and shares are approximate.", "A shell's centre is the mean energy of the middle 80% of its filled states, over all its element's atoms, and its marks are the means around their 10% and 90% points. Its count includes its share of the bonds, so a formally empty shell has one too.", "In our tests against measurement (in arXiv:1505.05245 and arXiv:2007.11150), r²SCAN put the d states of Zn and Cd 1.6 to 3.2 eV too high.", "Energies are from the valence-band top, and states are counted down to −17 eV. A shell may have gaps between its marks, so its centre is a mean and needn't be a level. Weight in a distant band can pull a mark far out, and the centre too.", "The shares of the highest filled and the lowest empty state are means over any states that are degenerate with them. Those within 0.3 eV can differ, since a flatter band nearby can outweigh that state.", "These states are calculated without spin–orbit coupling, which would split Hg 5d and Se 4p.", "The remaining notes are on the crystal's structure and ground state.", "The gap in r²SCAN+rVV10 is typically 20 to 30% too narrow, by our tests.", "With spin–orbit coupling a gap in r²SCAN+rVV10 is usually too narrow, so it needn't be nearer the real one than the gap without."], "caution": "Some of these results are doubtful; see the notes after them.", "structure": {"cell": {"a": 5.789, "c": 11.845}, "sites": [["Mg", "2a", 0, 0, 0], ["Hg", "2b", 0, 0, 0.5], ["Zn", "4d", 0, 0.5, 0.25], ["Se", "8i", 0.2421, 0.2421, 0.1352]], "relaxed_in": "r²SCAN+rVV10", "starting_structure": "a calculated one from the Alexandria database"}, "values": {"filled_shells": {"Hg 5d": {"electrons_per_atom": 10.0, "centre_eV": -6.27, "lower_mark_eV": -6.6, "upper_mark_eV": -5.0}, "Zn 3d": {"electrons_per_atom": 10.0, "centre_eV": -6.31, "lower_mark_eV": -6.5, "upper_mark_eV": -5.9}, "Se 4p": {"electrons_per_atom": 5.2, "centre_eV": -2.23, "lower_mark_eV": -5.2, "upper_mark_eV": -0.6}}, "shares_within_0.3_eV_of_the_valence_band_top_percent": {"Se 4p": 90, "Hg 5d": 4, "Zn 3d": 3, "the rest": 3}, "shares_within_0.3_eV_of_the_conduction_band_bottom_percent": {"Se 4p": 16, "the rest": 84}, "shares_of_the_highest_filled_state_percent": {"Se 4p": 91, "Hg 5d": 4, "Zn 3d": 3, "the rest": 2}, "shares_of_the_lowest_empty_state_percent": {"Se 4p": 7, "the rest": 93}}, "ground_state": {"method": "r²SCAN+rVV10", "program": "our DFT code", "energy_above_hull_meV_per_atom": 29, "magnetic_order": "none"}, "notes_on_the_results": {"notes": ["The rest of the states lies in shells that aren't named, such as most elements' outer s, or in no orbital, as between the atoms. At the conduction-band bottom it is so large that the named shells are a poor description. Most metals' empty p shells aren't projected on, so their neighbours' counts and shares take in part of that weight."]}, "run_times": {"this_property": ["Our DFT code, r²SCAN+rVV10 single point with density of states (8 atoms, 5×5×5 k-mesh, 11×11×11 k-mesh for the density of states): 21 s on 16 vCPUs (AMD EPYC)."]}}